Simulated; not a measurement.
{"formula": "Y4SiN3", "space_group": "P6_3/mmc", "property": "band gap", "method": {"name": "HSE06, without phonons or spin–orbit coupling", "program": "dft", "known_error": "In our tests HSE06 closed several narrow gaps, of up to 0.3 eV, and an optical one of 0.75 eV. A zero can also be false where the real crystal has a lower symmetry."}, "notes": ["The calculation keeps the crystal's symmetry, so it could miss a gap that needs orbitals or charges to order, or atoms to pair."], "structure": {"cell": {"a": 3.486, "c": 25.508}, "sites": [["Y", "4e", 0, 0, 0.1624], ["Y", "4f", "1/3", "2/3", 0.054], ["Si", "2c", "1/3", "2/3", 0.25], ["N", "2a", 0, 0, 0], ["N", "4f", "1/3", "2/3", 0.6125]], "relaxed_in": "r²SCAN", "starting_structure": "a calculated one from the Open Quantum Materials Database"}, "values": {"band_gap_eV": 0.0}, "ground_state": {"method": "r²SCAN", "program": "dft", "energy_above_hull_meV_per_atom": 115, "band_gap_eV": 0.0, "magnetic_order": "none"}, "run_times": {"this_property": ["HSE06 single point with band energies (16 atoms, 128 k-points, bands at 2 k-points): 3.1 min on 16 vCPUs (AMD EPYC)."]}}